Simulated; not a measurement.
{"formula": "Al8SbAs7", "space_group": "F-43m", "property": "a calculation that gave no result", "of": {"calculation": "a search for hops in a learned potential", "settings": {"ion": "As", "by": "interstitial"}}, "method": {"name": "a search for hops in a learned potential, for the crystal as relaxed in r²SCAN", "program": "UPET 0.3.1, and the DFT code"}, "notes": ["The remaining notes are on the crystal's structure and ground state.", "The gap in r²SCAN is typically 20 to 30% too narrow, by our tests.", "With spin–orbit coupling a gap in r²SCAN is usually too narrow, so it needn't be nearer the real one than the gap without."], "structure": {"cell": {"a": 11.485}, "sites": [["Al", "16e", 0.13, 0.13, 0.13], ["Al", "16e", 0.6246, 0.6246, 0.6246], ["Sb", "4a", 0, 0, 0], ["As", "4b", 0.5, 0.5, 0.5], ["As", "24g", 0.5004, 0.25, 0.25]], "relaxed_in": "r²SCAN", "starting_structure": "an ordered model of a disordered alloy, made by putting other elements into a structure from the Materials Project or the Crystallography Open Database and relaxing it with the learned potential PET-OMat"}, "ground_state": {"method": "r²SCAN", "program": "dft", "energy_above_hull_meV_per_atom": 20, "magnetic_order": "none"}, "notes_on_the_results": {"notes": ["No barrier is given for interstitial As, since the search in the learned potential failed to reach the saddle of a hop that may decide the barrier, and a second search, in PET-OMat, gave no sound path either. So DFT had no sound path to calculate. The search ran in the learned potential PET-MAD, in a supercell of 64 atoms that repeats every 11.5 Å, with the crystal's lattice held. The interstitial and its saddles were then relaxed again in a cell of 256 atoms (19.9 Å), whose energies are given. The potential has no notion of charge. The interstitial can rest in several forms. Form A is a pair of As atoms 2.37 Å apart that share one As1 site. Form B, which is 0.01 eV higher, is a pair of As atoms 2.36 Å apart that share one As2 site. Form C, which is 0.03 eV lower, is at (0.03, 0.59, 0.72), with 1 Al at 2.32 Å and 1 As at 2.37 Å. Form D, which is 0.12 eV higher, is at (0.07, 0.02, 0.68), with 1 Al at 2.31 Å and 2 As at 2.47 Å (1 atom of Al has moved 1.0 Å). Energies are counted from the interstitial's lowest form. The interstitial's lowest hops are one from form B to form B, of 1.70 Å along ⟨110⟩, with its saddle at 0.31 eV; one from form B to form B, in which 2 atoms move together, by 1.88 and 1.79 Å, at 0.36 eV in the smaller cell; one from form B to form D, in which 2 atoms move together, by 1.86 and 1.22 Å, at 0.40 eV; one from form C to form B, in which 2 atoms move together, by 1.42 and 1.28 Å, at 0.41 eV; one from form C to form C, in which 2 atoms move together, by 1.92 and 1.92 Å, at 0.45 eV. A saddle that is given only for the smaller cell couldn't be followed into the larger. Of 33 candidate hops, 17 were followed to a saddle, and 5 of those proved to be several hops in a row. As the potential relaxes them, without DFT, the hops that it followed to a saddle cross the crystal in all three directions at 0.50 eV, which is at best an upper limit. That figure doesn't count as a value. As the potential relaxes it, a form of the interstitial has equivalent places 0.7 Å apart, which the search counts as one. No saddle was sought for the step between them, so if the path needs that step, the barrier may be higher. Halfway along, and roughly relaxed by the potential in the smaller cell, one hop whose saddle wasn't reached lies at 0.08 eV. The search broke down there, so that is no result. Its band had its highest image at 1.98 eV when given up, which is no result either. The search was then repeated with PET-OMat as the potential. As the potential relaxes them, without DFT, the hops that it followed to a saddle cross the crystal in all three directions at 0.64 eV, which is at best an upper limit. That figure doesn't count as a value. Halfway along, and roughly relaxed by the potential in the smaller cell, 2 hops whose saddles weren't reached lie at 0.30 eV and 0.46 eV. The search broke down there, so that is no result. Their bands had their highest images at 5.14 eV and 2.54 eV when given up, which is no result either. Every barrier, place, length and energy here, but the perfect crystal's, comes from structures that the learned potential relaxed and DFT didn't. Fixed settings of the search for hops, unless a run says otherwise: BFGS relaxes the defect's forms to 0.015 eV/Å or for 150 steps, whichever comes first. A band starts with 5 to 9 images between its ends, and has springs of 1 eV/Å² and the improved tangent. FIRE moves it to 0.3 eV/Å or for 25 steps, and then, with its top image climbing and looser limits for the others, to 0.04 eV/Å or for 80 steps. A band that passes a resting place is split there. A top image that hasn't settled is then moved on its own, by BFGS. A hop is given up if its ends relax to other places, if over 0.12 eV/Å is left on its top image, or if an atom jumps over 2.2 Å between images. In a larger cell BFGS relaxes each form and saddle to 0.01 eV/Å or for 110 steps, with a saddle kept from moving along its band. Any band still running 120 minutes into the search is stopped, and so is any relaxation at 180 minutes. Within one search, any second potential only recalculates the energies, with no atom moved, and its figures aren't given here."]}, "run_times": {"this_calculation": ["The learned potential PET-MAD, relaxations and nudged elastic bands for an interstitial's hops (65 atoms, at least 17 paths, minima and saddles relaxed again with 257 atoms): 30 min on 16 vCPUs (Intel Xeon).", "The learned potential PET-OMat, relaxations and nudged elastic bands for an interstitial's hops (65 atoms, at least 10 paths, minima and saddles relaxed again with 257 atoms): 20 min on 16 vCPUs (Intel Xeon).", "Together these used 13 vCPU-hours."]}}